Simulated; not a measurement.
{"formula": "GaTaO4", "space_group": "P2/c", "property": "point defect", "of": {"defect": "interstitial H"}, "method": {"name": "HSE06 supercell at one k-point, with the atoms relaxed from where r²SCAN left them after a search in PBEsol, and corrected for its size, with r²SCAN's changes of energy in a larger supercell of 192 atoms", "program": "VASP 6.6.1, with our DFT code for the band gap and the permittivities, and pydefect 0.10.1 for the correction", "known_error": "This sort of defect wasn't checked systematically, but donors' levels deeper than 0.1 eV were 0.3 eV from measured ones on average, and anion vacancies' 0.5 eV; those tests had no larger supercell and no relaxation in the hybrid."}, "notes": ["Charges from +1 to −1 were calculated, in a supercell of 96 atoms whose images lie 10.7 Å apart. There, at one mean-value k-point, away from Γ, VASP relaxed 17 defect structures with PBEsol, and then, with r²SCAN, the best at each charge that the defect held. A relaxation stops, often at its first step in the second functional, once it is predicted to gain under 4 meV more in the first or 8 meV in the second, and that gain is counted. One that runs out of steps may have up to 50 meV left. The size correction (after Kumagai and Oba) uses a static permittivity of 19 to 26 by axis.", "Only its likeliest places were calculated, so a lower one may have been missed. Only the nearest neighbours are listed, so longer bonds may be left out.", "The remaining notes are on the crystal's structure and ground state.", "In a wide-gap oxide of Ti, V, Nb, Ta, Mo or W, the gap in r²SCAN is typically 0 to 15% below the measured edge of absorption, by our tests."], "caution": "Some of these results are doubtful; see the notes after them.", "structure": {"cell": {"a": 4.595, "b": 5.574, "c": 4.966, "beta": 90.53}, "sites": [["Ga", "2e", 0, 0.1617, 0.25], ["Ta", "2f", 0.5, 0.6797, 0.25], ["O", "4g", 0.229, 0.1139, 0.9206], ["O", "4g", 0.2718, 0.386, 0.4194]], "relaxed_in": "r²SCAN", "starting_structure": "a calculated one from the Materials Cloud three-dimensional crystals database, as copied in the data set Massive Atomic Diversity"}, "values": {"host_band_gap_eV": 5.18, "stable_charges": [1, 0, -1], "further_charges_may_be_stable": true, "transition_levels": [{"charges": "+1/0", "above_valence_band_eV": 4.84, "below_conduction_band_eV": 0.34}, {"charges": "0/-1", "above_valence_band_eV": 5.0, "below_conduction_band_eV": 0.18}], "capture_of_a_carrier": {"charge_before": 0, "captures": "hole", "zero_phonon_line_eV": 4.84, "relaxation_energy_eV": 1.15, "mean_phonon_energy_meV": 70, "huang_rhys_factor": 16.4, "classical_barrier_to_nonradiative_capture_eV": 2.96, "emission_peak_if_radiative_eV": 3.69, "emission_width_at_300_K_eV": 0.71}}, "ground_state": {"method": "r²SCAN", "program": "our DFT code", "energy_above_hull_meV_per_atom": 0, "magnetic_order": "none"}, "notes_on_the_results": {"notes": ["VASP then relaxed the perfect cell and four of the defect's structures in HSE06, on the same lattice. The perfect cell's atoms moved by up to 0.01 Å, which gained 0.06 eV, and the defect's structures were given the same moves beforehand. The valence-band top is the perfect cell's highest level, moved by r²SCAN's step from its k-point to the true top. The gap of 5.18 eV is HSE06's by our DFT code on r²SCAN's structure, plus the 0.04 eV by which relaxing widened it at the cell's k-point. These values leave out spin–orbit coupling, which hardly changes the ground state's gap.", "With r²SCAN, VASP also relaxed the states that are stable or nearly so in a larger supercell, of 192 atoms whose images lie 13.5 Å apart, and corrected them likewise. That changed their energies by 0.00 eV at +1, +0.01 eV at 0 and 0.00 eV at −1. HSE06 wasn't run in that cell, and its energies at those charges are given the same changes.", "As the Fermi level rises through the gap, the defect's charge goes from +1 to 0, then −1. (+1/0) lies 4.84 eV above the valence-band top and 0.34 eV below the conduction-band bottom. (0/−1) lies 5.00 eV above the valence-band top and 0.18 eV below the conduction-band bottom.", "Counting from the valence-band top, the study from r²SCAN's energies, in HSE06's gap of 5.14 eV on r²SCAN's structure, has (+1/0) at 4.52 eV. That study's energy at a charge of 0 isn't plain r²SCAN's, whose self-interaction tends to spread a carrier. The trapped electron's energy is taken from its orbital, as calculated in the same structure without that carrier.", "At a charge of +1, it has 1 O at 1.03 Å. At a charge of 0, with one unpaired electron and 78% of the atoms' spin on two Ta, it has 1 O at 1.01 Å. At a charge of −1, it has 1 Ta at 1.68 Å and 2 O at 2.03 Å.", "The defect's own relaxation in HSE06 gained 0.02 eV at +1, 0.01 eV at 0 and 0.01 eV at −1. With self-interaction taken out, the study in r²SCAN traps an electron 0.62 eV from the conduction-band bottom, at a charge of 0. Methods can differ by half an eV or more on such a carrier, even on one structure.", "From H₂ gas at 1000 K and 1 bar, whatever else that would form, H⁺ costs −2.62 eV with the Fermi level at the valence-band top.", "At a charge of 0 the defect can capture a hole from the valence-band top, which frees 4.84 eV. The atoms then move, by 3.0 amu^½ Å in mass-weighted distance, and give 1.15 eV to phonons, so the emission peaks at 3.69 eV. Of that relaxation, 0.27 eV is the correction for the cell's size, mostly for the ions' polarisation beyond it. The motion and its forces are only those within the cell. By the forces that set off that motion, the phonons' mean energy is 70 meV, and so the Huang–Rhys factor is 16. That makes the band 0.67 eV wide at half its height in the cold, and 0.71 eV at 300 K. The two states' parabolas cross 3.0 eV up, which is the classical barrier to capture without light. Any error in HSE06's gap passes into these energies. Stiff modes rule the phonons' mean energy, so the Huang–Rhys factor is a lower bound. In our one test, HSE06 put the emission of C in GaN 0.6 eV too low.", "No starting structure put a second electron into the first one's distortion, so a state with two may lie lower than any here, which would deepen its level or add one.", "The charge 0 is stable by only 0.08 eV, which is within this method's error, so it may not be stable at all. In the study in r²SCAN, the last electron at a charge of −1 is bound hardly more deeply, if at all, than one that traps itself in the perfect crystal, which gains 0.27 eV with its self-interaction avoided. So it may belong or pass to the host, and that charge may not be stable. In such a compound of Ta, HSE06's gap may be too wide as well as too narrow, and the levels' depths err with it."]}, "run_times": {"this_property": ["Our DFT code, r²SCAN single point (12 atoms, 72 k-points): 7 s on 4 vCPUs (Intel Xeon 6975P-C).", "Our DFT code, HSE06 single point with band energies (12 atoms, 48 k-points, bands at 11 k-points): 92 s on 16 vCPUs (AMD EPYC).", "Our DFT code, r²SCAN single point with band energies (12 atoms, 160 k-points, bands at 4 k-points): 10 s on 4 vCPUs (AMD EPYC).", "Our DFT code, r²SCAN DFPT Γ-point phonons, permittivity and Born charges with their ground state (12 atoms, 72 k-points, further k-points of its own for the field's response): 22 s on 16 vCPUs (AMD EPYC).", "pydefect, finite-size charge corrections, 32 runs: 2 to 4 s each on 4 vCPUs, summing to 86 s.", "Its runs, timed or not, include those on the perfect crystal, and the semilocal search for the defect's structures."]}}